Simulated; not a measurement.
{"formula": "K3LiHf2S6", "space_group": "C2/m", "property": "electric field gradients and quadrupole couplings", "method": {"name": "r²SCAN", "program": "dft", "known_error": "In our tests on 74 crystals, 83 quadrupole couplings of various elements lay typically 10% from the measured ones, and within 25% four times in five, though small ones can be far off."}, "notes": ["The gradients are for atoms at rest. Vzz is the tensor's principal value of largest size. A coupling is the size of eQVzz/h, for the isotope's tabulated quadrupole moment Q (Stone, IAEA, INDC(NDS)-0833, 2021). A site's number counts its element's sites in the structure's order.", "Spin–orbit coupling is left out, which can move the gradients at and beside Hf. In our tests it moved some heavy elements' by next to nothing, and Bi's in Bi₂Se₃ by over half.", "The remaining notes are on the crystal's structure and ground state.", "The gap in r²SCAN is typically 20 to 30% too narrow, by our tests."], "structure": {"cell": {"a": 6.633, "b": 11.504, "c": 7.565, "beta": 106.9}, "sites": [["K", "2a", 0, 0, 0], ["K", "4g", 0, 0.3415, 0], ["Li", "2d", 0, 0.5, 0.5], ["Hf", "4h", 0, 0.1675, 0.5], ["S", "4i", 0.212, 0, 0.6915], ["S", "8j", 0.2423, 0.3228, 0.6957]], "relaxed_in": "r²SCAN", "starting_structure": "a calculated one from the Alexandria database"}, "values": {"sites": {"K1": {"Vzz_1e21_V_per_m2": -3.05, "asymmetry": 0.01, "isotope": "39K", "quadrupole_coupling_size_MHz": 4.44, "highest_NQR_line_MHz": 2.22}, "K2": {"Vzz_1e21_V_per_m2": -2.79, "asymmetry": 0.09, "isotope": "39K", "quadrupole_coupling_size_MHz": 4.07, "highest_NQR_line_MHz": 2.04}, "Li": {"Vzz_1e21_V_per_m2": 0.021, "asymmetry": 0.61, "Vzz_axis": "at 71° to its shortest bond (to S)", "isotope": "7Li", "quadrupole_coupling_size_MHz": 0.02, "highest_NQR_line_MHz": 0.011}, "Hf": {"Vzz_1e21_V_per_m2": 1.45, "asymmetry": 0.17, "isotope": "177Hf", "quadrupole_coupling_size_MHz": 118, "highest_NQR_line_MHz": 25.2}, "S1": {"Vzz_1e21_V_per_m2": -1.4, "asymmetry": 0.76, "isotope": "33S", "quadrupole_coupling_size_MHz": 2.36, "highest_NQR_line_MHz": 1.29}, "S2": {"Vzz_1e21_V_per_m2": -1.42, "asymmetry": 0.6, "isotope": "33S", "quadrupole_coupling_size_MHz": 2.38, "highest_NQR_line_MHz": 1.26}}}, "ground_state": {"method": "r²SCAN", "program": "dft", "energy_above_hull_meV_per_atom": 0, "magnetic_order": "none"}, "run_times": {"this_property": ["r²SCAN single point with electric field gradients (12 atoms, 180 k-points): 5 s on 16 vCPUs (AMD EPYC)."]}}